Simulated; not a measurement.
{"formula": "RbMnSbSe3", "space_group": "Cmc2_1", "property": "Bader charges", "method": {"name": "r²SCAN+rVV10, with Bader's analysis of the density", "program": "our DFT code", "known_error": "In our tests on over 100 crystals, our DFT code's and VASP's mean charges of an element differed by 0.01 e in the median, and by about 0.3 e at most, in perchlorates, where our DFT code's match a calculation with all the electrons."}, "notes": ["A Bader charge is not an oxidation state: in a salt it's usually smaller, and in an alloy it also counts how the atoms share the space.", "Our own script averages the atoms' charges, and gives any maximum of the density on a bond between two like atoms of a non-metal or metalloid to those atoms.", "The values leave out spin–orbit coupling.", "The remaining notes are on the crystal's structure and ground state.", "Without a U, the gap in r²SCAN+rVV10 of a compound with moments on an open d shell can be several times too narrow.", "r²SCAN+rVV10 can choose the wrong magnetic order, or give one to a crystal that really has none."], "values": {"mean_charges_e": {"Rb": 0.81, "Mn": 1.06, "Sb": 1.02, "Se": -0.96}, "mean_basin_volumes_Å3": {"Rb": 28.6, "Mn": 14.5, "Sb": 22.3, "Se": 36.2}}, "structure": {"cell": {"a": 4.158, "b": 14.998, "c": 11.157}, "sites": [["Rb", "4a", 0, 0.2402, 0], ["Mn", "4a", 0, 0.0424, 0.4971], ["Sb", "4a", 0, 0.4975, 0.7457], ["Se", "4a", 0, 0.1268, 0.6905], ["Se", "4a", 0, 0.129, 0.3051], ["Se", "4a", 0, 0.4432, 0.5169]], "relaxed_in": "r²SCAN+rVV10", "starting_structure": "a calculated one, made by putting other elements into a structure from the Materials Project or the Crystallography Open Database and relaxing it with the learned potential PET-OMat"}, "ground_state": {"method": "r²SCAN+rVV10", "program": "our DFT code", "energy_above_hull_meV_per_atom": 41, "magnetic_order": "antiferromagnetic"}, "run_times": {"this_property": ["Our DFT code, r²SCAN+rVV10 single point with Bader charges (24 atoms, 60 k-points, spin-polarised): 99 s on 16 vCPUs (Intel Xeon)."]}}